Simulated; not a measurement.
{"formula": "K2S", "space_group": "Fm-3m", "property": "an insulator's quasiparticle gap, as photoemission measures it", "method": {"name": "G₀W₀, starting from the crystal as relaxed in r²SCAN+rVV10", "program": "dft", "settings": {"start": "HSE06"}, "as_run": ["G₀W₀ from HSE06, by the DFT code, on the structure that r²SCAN+rVV10 relaxed in the DFT code, with the screening's full dependence on frequency and without spin–orbit coupling or phonons."], "by_quantity": ["band gap, least direct gap: G₀W₀ from HSE06"], "in_general": "One step of many-body perturbation theory corrects a starting functional's band edges for screened exchange and correlation. Excitons, phonons and spin–orbit coupling, which usually lower absorption edges, are left out. Started from r²SCAN it averaged 0.1 eV above 24 simple solids' measured gaps, and started from HSE06 0.3, scattering by 0.2. From r²SCAN, shallow filled d levels left gaps too narrow, by 1.4 eV in CuCl and 0.5 in ZnO, probably partly because our basis is incomplete. The DFT code calculates the quasiparticle levels. Our own scripts extrapolate them in plane waves and k-points, interpolate the corrections onto the crystal's denser bands, and for heavy atoms may estimate spin–orbit coupling from its effect in r²SCAN."}, "notes": ["G₀W₀ from HSE06, by the DFT code, on the structure that r²SCAN+rVV10 relaxed in the DFT code, with the screening's full dependence on frequency and without spin–orbit coupling or phonons."], "structure": {"cell": {"a": 7.358}, "sites": [["K", "8c", 0.25, 0.25, 0.25], ["S", "4a", 0, 0, 0]], "relaxed_in": "r²SCAN+rVV10", "starting_structure": "a measured one from the Crystallography Open Database"}, "values": {"band_gap_by_G₀W₀_from_HSE06_in_eV": 4.64, "least_direct_gap_by_G₀W₀_from_HSE06_in_eV": 4.81, "excess_of_the_least_direct_gap_over_the_band_gap_by_G₀W₀_from_HSE06_in_eV": 0.16}, "notes_on_the_results": {"notes": ["Band gap by G₀W₀: 4.64 eV, indirect, from X to Γ. The least direct gap is 4.81 eV, at Γ.", "In HSE06, G₀W₀'s two edge states lie 3.36 eV apart. With bare exact exchange in place of HSE06's exchange and correlation they would lie 9.0 eV apart, so screening takes back 4.4 eV. The quasiparticles' weights Z are 0.78 at the top and 0.85 at the bottom.", "Convergence: 64 k-points, with the screening and the empty bands cut off at 100 eV, give an unconverged 4.47 eV. Extrapolating the mesh, from 27 and 64 points, changes that by −0.01 eV. Extrapolating the basis, by runs with harder PAW files and cutoffs of up to 400 eV on a coarser mesh, from r²SCAN, and by a remainder that is fitted to higher cutoffs in small cells, changes it by +0.19 eV. The numerical error is about ±0.06 eV, mostly from the basis."], "on_the_method": {"caveats": ["The numerical error is about ±0.06 eV, mostly from the basis."], "uncertainty_of_the_calculation": {"band gap": "0.06 eV"}}}, "run_times": {"this_calculation": ["G₀W₀@HSE06 quasiparticle energies with their ground state, 2 runs (3 atoms, 238 bands, 100 eV screening cutoff): 27 s (3×3×3 k-mesh) and 47 s (4×4×4 k-mesh) on 4 vCPUs (AMD EPYC).", "G₀W₀@r²SCAN quasiparticle energies with their ground state, 4 runs (3 atoms, 2×2×2 k-mesh): from 3 s (238 bands, 100 eV screening cutoff) to 4.0 min (1,821 bands, 400 eV screening cutoff) on 4 vCPUs (AMD EPYC), summing to 5.0 min.", "r²SCAN+rVV10 single point with band energies (3 atoms, 5×5×5 k-mesh, bands at 3 k-points): 2 s on 4 vCPUs (AMD EPYC).", "Together these used 25 vCPU-minutes."]}}